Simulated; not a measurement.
{"formula": "AuRu2O3F6", "space_group": "Cm", "property": "band gap", "method": {"name": "HSE06, without phonons or spin–orbit coupling", "program": "dft", "known_error": "In our one test on a magnet of a 4d or 5d metal HSE06's gap was about 2 eV wider than the measured one, and in 44 magnetic insulators of 3d metals it missed by 0.7 eV on average."}, "notes": ["The least direct gap is taken within one spin.", "Spin–orbit coupling, which is left out, may change this gap.", "Coordinates of k are in the reciprocal axes of the conventional cell.", "The remaining notes are on the crystal's structure and ground state.", "The magnetic orders were compared without spin–orbit coupling, which is strong on Ru, and can change which is lowest.", "r²SCAN can choose the wrong magnetic order, or give one to a crystal that really has none."], "values": {"band_gap_eV": 1.89, "gap_type": "between opposite spins", "valence_top_at": "zone-boundary point k = (1, 0, −0.5)", "conduction_bottom_at": "Γ", "least_direct_gap_eV": 2.12, "least_direct_gap_at": "zone-boundary point k = (1, 0, −0.5)", "band_gap_with_spin_orbit_eV": null}, "structure": {"cell": {"a": 9.005, "b": 5.48, "c": 7.48, "beta": 109.15}, "sites": [["Au", "2a", 0, 0, 0], ["Ru", "2a", 0.3281, 0, 0.6588], ["Ru", "2a", 0.5997, 0, 0.4031], ["O", "2a", 0.4209, 0, 0.473], ["O", "4b", 0.1919, 0.25, 0.5664], ["F", "2a", 0.2821, 0, 0.888], ["F", "2a", 0.7653, 0, 0.303], ["F", "4b", 0.4957, 0.2395, 0.7939], ["F", "4b", 0.4966, 0.2423, 0.205]], "relaxed_in": "r²SCAN", "starting_structure": "a calculated one from the Alexandria database"}, "ground_state": {"method": "r²SCAN", "program": "dft", "energy_above_hull_meV_per_atom": 56, "band_gap_eV": 0.49, "band_gap_with_spin_orbit_eV": 0.51, "magnetic_order": "ferrimagnetic"}, "notes_on_the_results": {"notes": ["The valence top is in the majority spin, and the conduction bottom in the other.", "HSE06 with spin–orbit coupling isn't set up here for magnets. The change that the coupling makes in r²SCAN would leave a gap of 1.91 eV, but what it does to this partly filled shell there needn't hold in HSE06.", "The remaining notes are on the crystal's structure and ground state.", "The crystal's relaxation began in space group C2/m with 12 atoms in the primitive cell, and didn't keep that symmetry."]}, "run_times": {"this_property": ["HSE06 single point with band energies (12 atoms, 48 k-points, bands at 8 k-points, spin-polarised): 71 s on 16 vCPUs (AMD EPYC)."]}}